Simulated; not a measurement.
{"formula": "RbSbF6", "space_group": "R-3", "property": "surface energy and band edges", "of": {"face": "(1 0 -1 1)", "termination": "half a plane of Rb, with F at 0.95 Å beneath it as cut"}, "method": {"name": "r²SCAN on a slab, with HSE06 for the band edges that are marked so", "program": "dft", "known_error": "In our tests on ten faces, ionisation energies were on average 0.4 eV off in HSE06 and 0.8 in r²SCAN, and up to 1.1 and 1.7 too low (MgO), and seven faces' affinities 0.3 and 0.4 eV off on average, and up to 0.9 and 1.2; the surface energy is untested."}, "notes": ["The band edges are the crystal's own, and leave out the face's states in the gap.", "The cut leaves half of one plane on each side, and a face that ends in a whole plane can have very different values.", "The cut breaks 23.3 Rb–F (2.95 to 3.13 Å) bonds per nm², for the two new faces together.", "The slab is bare and stoichiometric. A learned potential (PET-OMat) chose its cut and starting positions, from which r²SCAN relaxed it, with its middle held. A reconstruction may have been missed.", "The values leave out spin–orbit coupling.", "The remaining notes are on the crystal's structure and ground state.", "The gap of a halide in r²SCAN is typically 25 to 35% too narrow, by our tests."], "caution": "Some of these results are doubtful; see the notes after them.", "structure": {"cell": {"a": 7.616, "c": 7.703}, "sites": [["Rb", "3a", 0, 0, 0], ["Sb", "3b", 0, 0, 0.5], ["F", "18f", 0.0585, 0.2236, 0.6454]], "relaxed_in": "r²SCAN", "starting_structure": "a calculated one from the Materials Project", "slab": {"atoms": 64, "thickness_A": 20.0, "surface_cell": {"a": 6.76, "b": 7.62, "gamma": 90.0}}}, "values": {"surface_energy_J_per_m2": 0.23, "ionisation_energy_eV": 8.45, "electron_affinity_eV": 2.17, "ionisation_energy_hse06_eV": 9.63, "electron_affinity_hse06_eV": 1.88, "gap_at_face_eV": 6.14, "filled_surface_states_above_valence_top_eV": 0.13, "tensile_surface_stress_averaged_over_directions_N_per_m": -0.2, "outer_atoms_move_out_from_slab_middle_A": {"Rb": -0.42}}, "ground_state": {"method": "r²SCAN", "program": "dft", "energy_above_hull_meV_per_atom": 0, "magnetic_order": "none"}, "notes_on_the_results": {"notes": ["The gap is wider than any in our tests, so the band edges may be off by more than in those."]}, "run_times": {"this_property": ["The learned potential PET-OMat, first guess at the structure, which DFT may not use (8 atoms): 8 s on 4 vCPUs (AMD EPYC).", "The learned potential PET-OMat, screening and relaxations of candidate slabs, 3 runs (at most 128 atoms): from 1.7 min (1 face) to 4.9 min (14 faces) on 16 vCPUs, summing to 8.3 min.", "r²SCAN relaxation in a fixed cell, 6 runs (cell with vacuum, 5 steps): from 15 s (24 atoms, 12 k-points) to 53 s (64 atoms, 9 k-points) on 16 vCPUs (Intel Xeon), summing to 3.9 min.", "r²SCAN single point, 6 runs: from 11 s (8 atoms, 84 k-points) to 33 s (32 atoms, 6 k-points, cell with vacuum) on 4 vCPUs (Intel Xeon), summing to 1.9 min.", "r²SCAN single point, 6 runs (cell with vacuum): from 18 s (48 atoms, 9 k-points) to 67 s (64 atoms, 9 k-points) on 16 vCPUs (Intel Xeon), summing to 2.9 min.", "r²SCAN single point with band energies, 3 runs (cell with vacuum): from 51 s (40 atoms, 12 k-points, bands at 29 k-points) to 72 s (64 atoms, 9 k-points, bands at 20 k-points) on 16 vCPUs (Intel Xeon), summing to 3.1 min.", "r²SCAN single point with band energies (8 atoms, 54 k-points, bands at 1 k-point): 7 s on 4 vCPUs (Intel Xeon).", "HSE06 single point with band energies (8 atoms, 54 k-points, bands at 3 k-points): 9 s on 16 vCPUs (AMD EPYC).", "HSE06 single point, 3 runs (cell with vacuum): from 36 s (24 atoms, 6 k-points) to 67 s (32 atoms, 6 k-points) on 16 vCPUs (Intel Xeon), summing to 2.8 min.", "Together these used 5.8 vCPU-hours.", "These runs were for 3 cuts of its faces together."]}}